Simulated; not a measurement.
{"formula": "K3BAs2", "space_group": "C2/c", "property": "Bader charges", "method": {"name": "r²SCAN+rVV10, with Bader's analysis of the density", "program": "our DFT code", "known_error": "In our tests on over 100 crystals, our DFT code's and VASP's mean charges of an element differed by 0.01 e in the median, and by about 0.3 e at most, in perchlorates, where our DFT code's match a calculation with all the electrons."}, "notes": ["A Bader charge is not an oxidation state: in a salt it's usually smaller, and in an alloy it also counts how the atoms share the space.", "Our own script averages the atoms' charges, and gives any maximum of the density on a bond between two like atoms of a non-metal or metalloid to those atoms.", "The remaining notes are on the crystal's structure and ground state.", "The gap in r²SCAN+rVV10 is typically 20 to 30% too narrow, by our tests."], "values": {"mean_charges_e": {"K": 0.78, "B": -0.32, "As": -1.01}, "mean_basin_volumes_Å3": {"K": 23.5, "B": 16.5, "As": 46.7}}, "structure": {"cell": {"a": 9.483, "b": 8.987, "c": 9.194, "beta": 111.88}, "sites": [["K", "4e", 0, 0.1475, 0.25], ["K", "8f", 0.2025, 0.4467, 0.982], ["B", "4e", 0, 0.7838, 0.25], ["As", "8f", 0.1324, 0.2214, 0.6424]], "relaxed_in": "r²SCAN+rVV10", "starting_structure": "a calculated one from the Materials Project"}, "ground_state": {"method": "r²SCAN+rVV10", "program": "our DFT code", "energy_above_hull_meV_per_atom": 0, "magnetic_order": "none"}, "run_times": {"this_property": ["Our DFT code, r²SCAN+rVV10 single point with Bader charges (12 atoms, 128 k-points): 12 s on 16 vCPUs (AMD EPYC)."]}}